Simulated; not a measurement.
{"formula": "Tl3MnCl5", "space_group": "I4/mcm", "property": "magnetocrystalline anisotropy and orbital moments", "method": {"name": "r²SCAN with spin–orbit coupling, in the projected form, by second variation", "program": "dft", "known_error": "On insulators with first-row d³ or high-spin d⁵ ions in our tests, it missed the measured anisotropy by up to 0.35 meV per magnetic atom. On eight of those in the DFT code, second variation missed by up to 0.13 meV, which was half of that crystal's measured value, and gave the wrong sign for one with a tiny anisotropy. r²SCAN has no unique form for spins that can tilt. On 60 random magnets with small cells, in the DFT code but with older PAW data and coarser k-meshes, the spin–orbit part in its multicollinear form, which we trust less, differed from the projected form's by a median of 21%, and had the other sign for 6. In the projected form, second variation came within 10% of self-consistent runs for 56 of the 58 of those that had both."}, "notes": ["With so heavy an element, second variation can be a third off a self-consistent result.", "The anisotropy is for 0 K, and includes the dipolar energy. We haven't tested the orbital moments against measurements.", "An element's sites are numbered as they come in the structure.", "The remaining notes are on the crystal's structure and ground state.", "In our tests on five chlorides and bromides, the gap in r²SCAN with a U was up to 1.5 eV too narrow.", "With spin–orbit coupling a gap in r²SCAN+U+rVV10 is usually too narrow, so it needn't be nearer the real one than the gap without.", "r²SCAN+U+rVV10 can choose the wrong magnetic order, or give one to a crystal that really has none."], "caution": "Some of these results are doubtful; see the notes after them.", "values": {"anisotropy_constant_MJ_per_m3": 0.022, "anisotropy_energy_meV_per_magnetic_atom": 0.035, "easy_axis": "c", "direction_is_clear_of_the_known_error": false, "orbital_moments_μB": {"spins along c": {"Mn": 0.005}, "spins along a": {"Mn": 0.006}}}, "structure": {"cell": {"a": 8.175, "c": 14.925}, "sites": [["Tl", "4a", 0, 0, 0.25], ["Tl", "8h", 0.1542, 0.6542, 0], ["Mn", "4b", 0, 0.5, 0.25], ["Cl", "4c", 0, 0, 0], ["Cl", "16l", 0.161, 0.661, 0.347]], "relaxed_in": "r²SCAN+U+rVV10 (U = 1.7 eV on Mn)", "starting_structure": "a calculated one from the Alexandria database"}, "ground_state": {"method": "r²SCAN+U+rVV10", "program": "dft", "energy_above_hull_meV_per_atom": 27, "magnetic_order": "antiferromagnetic"}, "notes_on_the_results": {"notes": ["In the calculated order, spins are opposed in all of the Mn–Mn pairs at 5.78 Å and in all at 7.46 Å. The real crystal's pattern can be another.", "Spin–orbit coupling is added to the collinear state by second variation. In r²SCAN the spin moments within atomic spheres are Mn ±4.26, Cl2 ±0.05 μB. This calculation leaves out the U, so its moments and gap differ from the ground state's. Without spin–orbit coupling, and on a rough k-mesh, the gap is about 3.3 eV.", "The easy axis comes out as c. Spins at right angles to it, along a, cost 0.0348 meV per magnetic atom more, so K = 0.0224 MJ/m³. K is less than semilocal functionals usually miss by in an insulator, so which direction is easier isn't settled.", "In meV per magnetic atom, the energy along a less that along c is made of +0.0243 from spin–orbit coupling in second variation and +0.0106 from the dipolar fields between the atoms (without a sample's shape). Half the change in each element's spin–orbit energy is Tl +0.0167, Mn +0.0193, Cl −0.0110. That splits what two elements cause together equally between them, and would add up to the first part if second order were exact.", "Orbital moments are means over a site's atoms, projected on orthogonalised (Löwdin) atomic orbitals, in second variation, and positive where parallel to the atom's spin.", "The dipolar part is summed over the spin density of the run without spin–orbit coupling. It leaves out each atom's field on itself, taking an atom to be all the points that lie nearest to it. With touching spheres as the atoms, it would be +0.0080 meV per magnetic atom, in place of +0.0106.", "In its projected form, r²SCAN sees the spin density only along the direction that is being tested, so a tilt of the spins away from that direction has no exchange field.", "The finest k-mesh has 128 points, with a smearing of 0.05 eV. The directions are compared by their free energies at that smearing. The PAW data and the cutoff, of 528 eV, are the defaults of the DFT code."]}, "run_times": {"this_property": ["r²SCAN single point (18 atoms, 16 k-points, spin-polarised): 27 s on 4 vCPUs (Intel Xeon).", "NumPy and SciPy, dipolar sum over the spin density: 37 s on 4 vCPUs (Intel Xeon).", "r²SCAN single point with force-theorem magnetic anisotropy, continued from the converged state, 2 runs (18 atoms, 16 k-points, spin-polarised): 2.5 min and 4.4 min (128-point k-mesh for the non-self-consistent bands) on 4 vCPUs (Intel Xeon).", "Together these used 32 vCPU-minutes."]}}